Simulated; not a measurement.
{"formula": "ScPuCl6", "space_group": "C2/m", "property": "refractive index and optical absorption", "method": {"name": "r²SCAN+rVV10 by independent particles, moved to HSE06's gap, without excitons, local fields, phonons or spin–orbit coupling", "program": "dft", "known_error": "We have no test on magnets, and in our tests on 54 other crystals with direct gaps over 1.2 eV, it missed the refractive index measured below the gap by 3% on average."}, "notes": ["Spin–orbit coupling, which is left out, splits a partly filled f shell, and may change the gap and this spectrum markedly.", "The onsets share the error of HSE06's gap. We have no test on such magnets, and in our tests on four magnetic dioxides of actinides HSE06 missed the measured gap by 0.3 eV on average.", "Coordinates of k are in the reciprocal axes of the conventional cell.", "The remaining notes are on the crystal's structure and ground state.", "A partly filled 5f shell has several states in r²SCAN, and a calculation can end in one that is up to 0.1 eV per atom above the lowest, with another gap and another ranking of the magnetic orders.", "r²SCAN puts the filled 5f levels of plutonium too high and the empty ones too low, so the real gap may be much wider than r²SCAN's, as it was by 1.5 to 2 eV in our tests of three dioxides.", "With spin–orbit coupling a gap in r²SCAN+rVV10 is usually too narrow, so it needn't be nearer the real one than the gap without.", "r²SCAN+rVV10 can choose the wrong magnetic order, or give one to a crystal that really has none."], "caution": "Some of these results are doubtful; see the notes after them.", "values": {"refractive_index_at_long_wavelengths": 1.78, "electronic_permittivity": 3.16, "refractive_index_at_589_nm": 1.81, "refractive_index_at_589_nm_by_polarisation": {"along b": 1.75, "at 29° from c": 1.82, "at 45° from a": 1.85}, "birefringence_at_long_wavelengths": 0.088, "birefringence_at_589_nm": 0.098, "abbe_number": 39, "onset_of_direct_absorption_at_1_per_μm_eV": 3.83, "onset_above_band_gap_eV": 0.28, "onset_of_direct_absorption_at_10_per_μm_eV": 5.36, "direct_absorption_at_589_nm_per_μm": 0, "efficiency_of_an_ideal_solar_cell_0.5_μm_thick_by_direct_absorption_percent": 0.3}, "structure": {"cell": {"a": 6.57, "b": 10.75, "c": 6.414, "beta": 105.82}, "sites": [["Sc", "2a", 0, 0, 0], ["Pu", "2d", 0, 0.5, 0.5], ["Cl", "4i", 0.2517, 0, 0.7728], ["Cl", "8j", 0.2186, 0.1602, 0.24]], "relaxed_in": "r²SCAN+rVV10", "starting_structure": "a calculated one from the Alexandria database"}, "ground_state": {"method": "r²SCAN+rVV10", "program": "dft", "energy_above_hull_meV_per_atom": 70, "magnetic_order": "ferromagnetic", "kind_of_order_is_decided_in_this_method": false}, "notes_on_the_results": {"notes": ["Every transition is moved up by 2.60 eV, which makes the least direct gap 3.59 eV, as in HSE06. The band gap in HSE06 is 3.54 eV, and without phonons nothing is absorbed between the two.", "The transition across r²SCAN+rVV10's least direct gap, at the zone-boundary point k = (0, 0, 0.5), is forbidden or nearly so: its Kane energy 2|p|²/m is under 0.01 eV. No transition at that point up to 3.0 eV higher has a mean Kane energy of 1 eV.", "Some polarisation reaches 1 per μm at 3.63 eV, and each has done so by 4.17 eV. But they don't all reach it at once until 4.76 eV.", "Up to 11 eV, the mean ε₂, smoothed by 0.1 eV, has peaks of 0.40 at 4.8 eV, 0.73 at 5.5 eV, 4.2 at 7.5 eV and 3.9 at 10.0 eV.", "The shift exceeds the gap that it corrects, so the strength of the absorption near the edge is uncertain. Where that absorption is strong, the index is uncertain too, even at long wavelengths. In a magnet one shift for all transitions is crude, and those within an ion's own shell, which colour many such crystals, are missing. Local fields would lower the index and the absorption most for light polarised perpendicular to its layers. In our tests on four layered semiconductors, that index less the one within the layers was 0.2 to 0.6 too high, so a large birefringence may be half the real one, and a small one many times too small or of the wrong sign. With Pu, spin–orbit coupling could lower the edge by anything from almost nothing to about 1.2 eV, and no value from this spectrum is corrected for that. If p, d or f levels of Pu form a band edge, spin–orbit coupling mixes them, which can brighten a weak or forbidden transition, though not one that parity forbids, and can shrink the spread between polarisations. r²SCAN+rVV10 misplaces the f levels of Pu, so the transitions from or to them are unreliable.", "The remaining notes are on the crystal's structure and ground state.", "The ground state's moments on plutonium are the spins alone, without the orbital moments that spin–orbit coupling brings. The real moments on plutonium, and their order, may be quite different, or they may vanish.", "The magnetic order is undecided, since the lowest states are too close to rank with confidence.", "The gap depends on the order: in r²SCAN+rVV10 and on the same k-points, another state, with opposed spins and no net moment, has a gap that is 0.07 eV wider."]}, "run_times": {"this_property": ["HSE06 single point with band energies, 2 runs (8 atoms, 30 k-points, bands at 6 k-points, spin-polarised): 2.5 to 3.1 min each on 16 vCPUs (Intel Xeon).", "PBEsol+U single point, 2 runs (8 atoms, 18 k-points, spin-polarised): 11 to 17 s each on 4 vCPUs (Intel Xeon).", "PBEsol+U search for the lowest filling of the orbitals (8 atoms, 18 k-points, spin-polarised, light settings): 37 s on 4 vCPUs (Intel Xeon).", "r²SCAN+rVV10 single point with independent-particle optics, 2 runs (8 atoms, 192 k-points, spin-polarised): 30 s (1 k-point for the optics, 30 empty bands) and 3.1 min (57 empty bands, k·p interpolation between the k-points) on 16 vCPUs.", "Together these used 2.5 vCPU-hours."]}}